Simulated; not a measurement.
{"formula": "YHfRh", "space_group": "C2/m", "property": "electric field gradients and quadrupole couplings", "method": {"name": "r²SCAN", "program": "dft", "known_error": "These runs use the DFT code's usual PAW data, as the ground state did."}, "notes": ["The gradients are for atoms at rest. Vzz is the tensor's principal value of largest size. A coupling is the size of eQVzz/h, for the isotope's tabulated quadrupole moment Q (Stone, IAEA, INDC(NDS)-0833, 2021).", "Spin–orbit coupling is left out, which can move the gradients at and beside Hf. In our tests it moved some heavy elements' by next to nothing, and Bi's in Bi₂Se₃ by over half.", "The gradients are those of the magnetic state, whose order, uneven filling of the orbitals or slight distortion can give a site a gradient or an asymmetry that the structure's symmetry forbids. Where it makes a site's atoms differ, the largest is given. An NQR line leaves out the hyperfine field of that order, which would split it."], "caution": "Some of these results are doubtful; see the notes after them.", "values": {"sites": {"Y": {"Vzz_1e21_V_per_m2": 2.32, "asymmetry": 0.51}, "Hf": {"Vzz_1e21_V_per_m2": 5.04, "asymmetry": 0.87, "Vzz_axis": "along c (towards a neighbouring Rh)", "isotope": "177Hf", "quadrupole_coupling_size_MHz": 411, "highest_NQR_line_MHz": 80.9}, "Rh": {"Vzz_1e21_V_per_m2": -12.8, "asymmetry": 0.39}}}, "structure": {"cell": {"a": 11.536, "b": 3.761, "c": 7.565, "beta": 125.21}, "sites": [["Y", "4i", 0.0835, 0, 0.3565], ["Hf", "4i", 0.3293, 0, 0.9267], ["Rh", "4i", 0.3549, 0, 0.3008]], "relaxed_in": "r²SCAN", "starting_structure": "a calculated one from the Open Quantum Materials Database"}, "ground_state": {"method": "r²SCAN", "program": "dft", "energy_above_hull_meV_per_atom": 49, "magnetic_order": "ferromagnetic", "kind_of_order_is_decided_in_this_method": false}, "notes_on_the_results": {"notes": ["At Y and Rh, a coarser mesh of k-points may change the gradient by up to a quarter, or by 0.04 × 10²¹ V/m² where it is small.", "Where the asymmetry is near 1, Vzz's sign and axis say little.", "The remaining notes are on the crystal's structure and ground state.", "The crystal lies 49 meV per atom above another structure of this formula, one built by analogy with a form of TbRhSb, in space group Pnma.", "The magnetic order is undecided, since the lowest states are too close to rank with confidence. DFT often gives a metal weak moments that the real one lacks, so this one's may not be real."]}, "run_times": {"this_property": ["r²SCAN single point with electric field gradients (6 atoms, 3,267 k-points, spin-polarised): 5.0 min on 16 vCPUs (Intel Xeon).", "r²SCAN single point with electric field gradients on a coarser k-mesh as a check (6 atoms, 1,512 k-points, spin-polarised): 10 min on 16 vCPUs (Intel Xeon).", "Together these used 4.0 vCPU-hours."]}}